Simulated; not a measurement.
{"material": "amorphous Ge₃₇Sb₃₃Se₃₀", "family": "selector and phase-change alloys", "design": {"base": "Ge", "second": "Se", "second_percent": 30, "third": "Sb", "third_percent": 33, "fourth": null, "fourth_percent": 0}, "nominal_atomic_percent": {"Ge": 37.0, "Sb": 33.0, "Se": 30.0}, "method": "One cell of this glass, which learned potentials quenched from the melt and DFT then relaxed. One cell's values scatter about the glass's. The melts were cooled under a load, which was chosen to bring six trial glasses near their measured densities. So fast a quench leaves more disorder than a real glass has, and the composition may really crystallise or unmix. The cells were relaxed in r²SCAN+rVV10 at one k-point, without spin, first by VASP and then more tightly by our DFT code, which moved this cell's atoms by up to 0.10 Å. The density, the neighbours, the spectrum and HSE06's levels are our DFT code's, of the cells as it left them. The moduli, the formation energy and any dielectric constant are VASP's, of the cells as VASP had left them. A cell counts as relaxed if no force is over 0.15 eV/Å. A learned potential proposes how the ions follow a strain or a field, and directions in which it slides are pinned. That can leave one cell's modulus a fifth too high. The moduli are Voigt's averages, an upper bound. Neighbours are counted within 0.4 Å of the sum of their covalent radii but not across four-membered rings, and their means are over the atoms. The mean bond length averages each kind of bond's median. The formation energy is from the elements' crystals and molecules, whose runs had their own cutoff and k-meshes, with no correction. The electrons' responses are plain r²SCAN's. The spectrum is our DFT code's, of independent electrons on a 2×2×2 mesh, with the empty bands raised by HSE06's shift. Tauc's line is fitted where α is 100,000 to 400,000 per cm. The index is at 1550 nm, from that spectrum alone. The index leaves out the defects' absorption, below the Tauc gap or under 0.25 eV in r²SCAN. A nearly gapless cell's index can be a fifth from the others'. In plain r²SCAN this cell's gap is 0.30 eV at Γ, but 0.02 eV on the spectrum's mesh, so a gap at Γ overstates its band gap.", "check_against_measurements": {"summary": "Against measurements on chalcogenide films and glasses, this method's mean error, and its root-mean-square error in a change, were: density 3% low and 4% (32 cases, and 1 with no value); Young's modulus 14% low and 20% (32 cases); index 7% high and 11% (18 cases); dielectric constant κ 4% high and 24% (8 cases, and 2 with no value); Tauc gap 22% low and 29% (27 cases). Over amorphous materials of all sorts, they were 1% high and 2% for 50 bond lengths, and 1% high and 13% for 53 coordination numbers. Between like materials the Tauc gap did no better than predicting no change. There were too few cases to judge dielectric constant κ. No formation energy or thermal conductivity was compared. The check didn't have our DFT code's relaxation, spectra and levels, so the errors with those are untested.", "properties": {"density": {"bar": "met", "least_change_taken_as_resolved": "10%"}, "Young's modulus": {"bar": "missed, with an error in a change of 20%, against a bar of 13% and 44% for predicting no change", "least_change_taken_as_resolved": "22%"}, "refractive index": {"bar": "missed, with an error in a change of 11%, against a bar of 3.5% and 22% for predicting no change", "least_change_taken_as_resolved": "13%"}, "mean bond length": {"bar": "missed, with an error in a change of 2.7% among films, against a bar of 2% and 22% for predicting no change", "least_change_taken_as_resolved": "4%"}, "mean coordination number": {"bar": "missed, with an error in a change of 13% (15% among films), against a bar of 10% and 69% for predicting no change", "least_change_taken_as_resolved": "17%"}}, "failed": {"Tauc gap, between like materials": "an error in a change of 29%, against a bar of 9% and 24% for predicting no change"}}, "atoms_in_the_cell": {"Ge": 36, "Sb": 32, "Se": 29}, "density_g_per_cm3": 5.392, "youngs_modulus_gpa": null, "mean_coordination": 3.155, "mean_bond_length_angstrom": 2.62, "formation_energy_ev_per_atom": 0.007, "refractive_index": 4.833, "tauc_gap_ev": 0.351, "bulk_modulus_gpa": null, "shear_modulus_gpa": null, "hse06_gap_between_levels_at_gamma_ev": 0.471, "failures": ["It gave no response to a field. As VASP had left it, its gap in r²SCAN is under 0.25 eV, which is too narrow for a finite field."], "structure_from_the_learned_potential": {"cubic_cell_side_angstrom": 13.898, "positions_angstrom": {"Ge": [[3.442, 1.805, 0.366], [1.357, 13.179, 9.492], [11.029, 2.872, 13.521], [12.745, 3.498, 11.071], [4.089, 3.081, 7.719], [10.869, 3.03, 3.345], [1.042, 2.874, 4.958], [12.658, 0.962, 10.978], [10.209, 10.578, 0.39], [8.344, 4.414, 11.632], [12.487, 12.533, 3.233], [6.291, 5.707, 9.193], [7.302, 12.388, 10.546], [11.243, 3.664, 6.798], [9.818, 12.021, 10.499], [6.229, 7.466, 10.976], [12.824, 8.494, 6.329], [6.005, 3.517, 2.147], [3.269, 8.684, 4.639], [0.787, 9.361, 7.863], [2.98, 0.312, 4.565], [2.619, 8.594, 10.794], [3.427, 2.554, 5.428], [13.049, 9.507, 2.217], [8.706, 3.945, 4.157], [2.862, 10.055, 6.616], [0.252, 2.897, 8.966], [11.551, 10.53, 9.418], [9.307, 0.102, 5.291], [4.493, 4.151, 3.951], [8.66, 5.788, 8.335], [0.876, 3.849, 2.695], [13.514, 6.147, 13.645], [6.364, 10.066, 11.143], [0.084, 10.937, 9.698], [10.314, 4.844, 10.068]], "Sb": [[7.246, 1.875, 5.073], [10.048, 11.348, 3.949], [5.875, 8.155, 5.066], [3.564, 12.637, 6.589], [1.887, 12.262, 1.42], [4.312, 0.046, 2.248], [8.999, 9.387, 6.225], [6.548, 2.141, 8.411], [5.589, 10.73, 13.577], [10.9, 8.446, 3.303], [5.093, 9.244, 7.832], [5.692, 11.198, 2.73], [4.47, 0.433, 12.111], [9.812, 5.716, 5.849], [7.332, 11.386, 7.535], [1.063, 4.13, 12.589], [13.804, 4.437, 6.811], [0.627, 9.779, 12.107], [12.492, 5.187, 3.109], [0.76, 2.074, 0.698], [5.293, 13.595, 9.223], [4.176, 5.762, 7.612], [3.175, 9.742, 2.212], [10.826, 8.022, 10.188], [12.711, 11.579, 0.593], [5.124, 7.967, 0.798], [6.984, 13.355, 13.096], [2.829, 5.699, 2.588], [6.131, 5.385, 5.557], [6.103, 12.562, 5.291], [7.086, 1.136, 2.301], [3.025, 11.86, 12.751]], "Se": [[6.931, 8.717, 2.771], [11.127, 1.421, 1.644], [4.62, 3.922, 0.239], [8.527, 8.224, 8.671], [12.035, 6.913, 8.137], [11.375, 10.501, 6.982], [13.272, 7.427, 11.625], [10.739, 13.747, 11.909], [4.0, 7.053, 12.006], [9.876, 8.303, 0.93], [1.745, 7.427, 8.936], [13.213, 0.561, 8.601], [2.583, 2.419, 9.47], [11.364, 1.676, 5.323], [8.778, 11.944, 1.774], [0.79, 13.856, 11.847], [9.247, 13.469, 7.601], [11.376, 5.296, 0.695], [6.132, 3.739, 10.653], [0.594, 0.536, 4.595], [9.246, 10.227, 12.11], [0.633, 7.699, 1.306], [8.57, 2.871, 13.397], [0.139, 10.695, 4.052], [7.651, 6.544, 12.673], [10.264, 2.741, 8.769], [4.094, 10.424, 10.01], [7.724, 5.188, 2.343], [1.866, 6.786, 4.801]]}}, "structure_relaxed_by_dft": {"cubic_cell_side_angstrom": 13.943, "positions_angstrom": {"Ge": [[3.462, 1.707, 0.428], [1.391, 13.228, 9.586], [10.979, 2.805, 13.531], [12.861, 3.576, 11.149], [4.173, 3.103, 7.674], [10.827, 3.016, 3.393], [1.04, 2.862, 5.005], [12.795, 1.018, 11.087], [10.191, 10.609, 0.298], [8.223, 4.555, 11.647], [12.474, 12.563, 3.266], [6.186, 5.852, 9.15], [7.383, 12.663, 10.52], [11.314, 3.682, 6.929], [9.886, 12.166, 10.499], [6.206, 7.678, 10.888], [12.913, 8.388, 6.406], [6.083, 3.476, 2.181], [3.182, 8.635, 4.636], [0.798, 9.39, 7.894], [3.07, 0.314, 4.683], [2.598, 8.74, 10.86], [3.44, 2.591, 5.413], [13.011, 9.471, 2.255], [8.705, 3.897, 4.317], [2.825, 10.065, 6.605], [0.392, 2.908, 9.089], [11.55, 10.567, 9.385], [9.43, 0.065, 5.204], [4.511, 4.158, 3.908], [8.594, 5.821, 8.383], [0.867, 3.789, 2.709], [13.56, 6.129, 13.711], [6.337, 10.281, 11.082], [0.054, 11.012, 9.682], [10.22, 4.983, 10.159]], "Sb": [[7.223, 1.734, 5.141], [10.065, 11.28, 3.876], [5.792, 8.167, 5.062], [3.544, 12.623, 6.677], [1.926, 12.099, 1.494], [4.319, 0.02, 2.341], [9.028, 9.377, 6.218], [6.656, 2.253, 8.276], [5.905, 10.835, 13.666], [10.773, 8.417, 3.187], [5.095, 9.342, 7.84], [5.753, 11.144, 2.793], [4.306, 0.426, 12.116], [9.834, 5.699, 5.985], [7.541, 11.429, 7.601], [1.114, 4.101, 12.727], [13.907, 4.394, 6.916], [0.503, 9.825, 12.117], [12.513, 5.103, 3.069], [0.786, 2.015, 0.732], [5.529, 13.793, 9.0], [4.086, 5.773, 7.528], [3.225, 9.625, 2.162], [10.845, 8.065, 10.238], [12.689, 11.576, 0.656], [5.209, 8.03, 0.644], [6.948, 13.714, 13.013], [2.821, 5.626, 2.492], [6.105, 5.412, 5.551], [6.121, 12.553, 5.428], [7.064, 1.034, 2.332], [3.233, 11.769, 12.949]], "Se": [[6.986, 8.688, 2.793], [10.904, 1.405, 1.663], [4.664, 3.829, 0.26], [8.601, 8.272, 8.703], [12.12, 6.894, 8.268], [11.441, 10.399, 6.924], [13.33, 7.413, 11.67], [10.776, 13.883, 11.955], [4.019, 7.182, 12.036], [9.897, 8.312, 0.779], [1.75, 7.493, 9.047], [13.314, 0.604, 8.691], [2.722, 2.393, 9.472], [11.413, 1.718, 5.411], [8.747, 11.957, 1.744], [0.79, 13.827, 11.964], [9.471, 13.389, 7.516], [11.422, 5.236, 0.664], [6.049, 3.98, 10.674], [0.68, 0.484, 4.74], [9.276, 10.34, 12.061], [0.593, 7.671, 1.36], [8.517, 3.08, 13.469], [0.054, 10.696, 4.082], [7.693, 6.805, 12.583], [10.39, 2.803, 8.952], [4.029, 10.552, 10.009], [7.813, 5.149, 2.43], [1.851, 6.683, 4.748]]}}, "structure_as_vasp_had_left_it": {"cubic_cell_side_angstrom": 13.949, "positions_angstrom": {"Ge": [[3.466, 1.69, 0.422], [1.383, 13.231, 9.541], [10.967, 2.784, 13.522], [12.842, 3.581, 11.146], [4.145, 3.135, 7.676], [10.815, 3.013, 3.383], [1.036, 2.873, 4.995], [12.799, 1.017, 11.074], [10.218, 10.611, 0.287], [8.201, 4.554, 11.644], [12.502, 12.594, 3.265], [6.166, 5.887, 9.15], [7.394, 12.668, 10.5], [11.317, 3.69, 6.92], [9.901, 12.164, 10.496], [6.207, 7.7, 10.903], [12.936, 8.34, 6.417], [6.093, 3.465, 2.171], [3.209, 8.626, 4.645], [0.805, 9.351, 7.916], [3.062, 0.304, 4.728], [2.596, 8.75, 10.905], [3.439, 2.599, 5.409], [13.054, 9.495, 2.246], [8.699, 3.908, 4.314], [2.827, 10.044, 6.626], [0.377, 2.914, 9.082], [11.558, 10.559, 9.37], [9.428, 0.064, 5.184], [4.521, 4.159, 3.896], [8.579, 5.827, 8.372], [0.865, 3.779, 2.685], [13.568, 6.133, 13.723], [6.329, 10.305, 11.101], [0.055, 11.003, 9.679], [10.204, 4.98, 10.158]], "Sb": [[7.21, 1.737, 5.154], [10.094, 11.293, 3.871], [5.832, 8.172, 5.098], [3.524, 12.612, 6.732], [1.909, 12.126, 1.532], [4.304, 0.01, 2.372], [9.022, 9.367, 6.181], [6.642, 2.309, 8.279], [5.89, 10.853, 13.691], [10.822, 8.424, 3.185], [5.099, 9.349, 7.88], [5.726, 11.179, 2.839], [4.328, 0.41, 12.121], [9.842, 5.716, 5.975], [7.579, 11.427, 7.606], [1.116, 4.105, 12.706], [13.914, 4.415, 6.909], [0.484, 9.846, 12.14], [12.511, 5.093, 3.055], [0.783, 2.005, 0.697], [5.543, 13.817, 8.975], [4.058, 5.815, 7.518], [3.206, 9.604, 2.162], [10.828, 8.063, 10.237], [12.716, 11.609, 0.646], [5.276, 8.036, 0.715], [6.982, 13.71, 13.026], [2.83, 5.622, 2.465], [6.111, 5.397, 5.568], [6.113, 12.582, 5.472], [7.064, 1.016, 2.338], [3.208, 11.776, 12.98]], "Se": [[7.016, 8.722, 2.819], [10.879, 1.39, 1.656], [4.659, 3.822, 0.255], [8.601, 8.281, 8.677], [12.128, 6.864, 8.291], [11.461, 10.362, 6.911], [13.282, 7.45, 11.705], [10.802, 13.864, 11.971], [4.047, 7.224, 12.088], [9.935, 8.31, 0.776], [1.755, 7.469, 9.108], [13.301, 0.606, 8.672], [2.707, 2.389, 9.471], [11.414, 1.721, 5.403], [8.753, 11.935, 1.74], [0.815, 13.85, 11.929], [9.514, 13.37, 7.491], [11.419, 5.222, 0.649], [6.012, 4.006, 10.673], [0.668, 0.488, 4.791], [9.277, 10.341, 12.061], [0.639, 7.707, 1.337], [8.49, 3.045, 13.445], [0.077, 10.719, 4.086], [7.707, 6.812, 12.588], [10.39, 2.803, 8.942], [4.018, 10.569, 10.035], [7.819, 5.146, 2.408], [1.868, 6.665, 4.74]]}}, "notes_on_the_results": {"why_null": "Values of youngs_modulus_gpa, bulk_modulus_gpa and shear_modulus_gpa that aren't known to be sound are left out."}, "run_times": ["melt and quench on a learned NEP in LAMMPS, and an anneal on PET-MAD-S 1.6, 6 runs (97 to 103 atoms): 956 to 1,255 s each on 4 vCPUs (AMD EPYC).", "r²SCAN+rVV10 relaxation in our DFT code, 6 runs (97 to 103 atoms): 68 to 163 s each on 8 vCPUs (AMD EPYC, Intel Xeon).", "r²SCAN optical spectrum and HSE06 levels in our DFT code, 6 runs (97 to 103 atoms): 119 to 156 s each on 16 vCPUs (AMD EPYC, Intel Xeon)."]}